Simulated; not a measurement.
{"material": "amorphous B₂Ca₂O₅ on 4H-SiC", "family": "amorphous insulators on GaN and silicon carbide", "design": {"channel": "4H-SiC", "host": "B", "guest": "Ca", "share": 0.5, "nitrogen": 0}, "what": "band alignment of amorphous B₂Ca₂O₅ on 4H-SiC(0001)", "method": "The line-up is the mean of 10 stacks in r²SCAN, and the insulator's edges are the median of 6 vibrating cells in dielectric-dependent PBE0. All were quenched with the learned potential PET-MAD. The channel's edges are HSE06's, with spin–orbit coupling. The code is our DFT code, but for the channel's lattice and spin–orbit shift and the permittivity, which are VASP's. The interfaces are abrupt, with no interlayer. A stack has a gap if r²SCAN gives it over 0.3 eV at its one k-point. The others are averaged in, and the barriers are unsound if they are the majority. The optical permittivity is from r²SCAN in VASP.", "check_against_measurements": {"summary": "Barriers for holes were compared with 18 photoemission values from three groups, mostly of simple oxides on GaN. A change of insulator within one group's values was 0.63 eV off, against 1.03 eV for predicting no change, but among the metal oxides alone it was hardly better than predicting no change. Barriers for electrons failed the same check (1.6 eV off, no better than no change), and oxynitrides, the interface's own dipole and the other properties are unchecked.", "properties": {"barrier for holes": {"bar": "missed, with an error in a change of 0.63 eV, where 0.5 was allowed and predicting no change gives 1.03", "least_change_taken_as_resolved": "0.65 eV"}}, "failed": {"barrier for electrons": "an error in a change of 1.63 eV, against a bar of 0.50 and 1.60 for predicting no change"}}, "known_limit": "Against 12 measured cases on GaN and SiC, ten of this method's conduction edges were within about 0.8 eV, as often high as low. MgO's was about 3 eV too low, and that of an oxide of Al and Ti 1.5 eV too high. So a change in the barrier for electrons between insulators was no better than predicting none.", "caveats": ["By our own rule, a cell is partly crystallised if its cations' strongest Bragg peak is over half a perfect crystal's. Glassy ones have 0.15 to 0.4 of it, and some lie between.", "The hybrid's gaps of these glasses can miss those of real films by about 2 eV either way. Silica's is 9.9 eV against a measured 8.9 (Afanas'ev and Stesmans, 2000), and MgO's barriers on GaN are 2.3 eV for holes and 0.1 for electrons, against a measured 1.2 and 2.8 (Supardan and colleagues, 2019)."], "percent_of_stacks_with_a_gap": 100.0, "channel_gap_ev": 3.137, "values": {"electron_barrier_ev": 0.968, "hole_barrier_ev": 3.143, "insulator_gap_ev": 7.248, "density_g_cm3": 2.372, "optical_permittivity": 2.517}, "standard_errors_of_sampling": {"electron_barrier_ev": 0.257, "hole_barrier_ev": 0.258, "insulator_gap_ev": 0.078, "density_g_cm3": 0.046, "optical_permittivity": 0.035}, "partly_crystallised_but_counted_with_the_rest": {"stacks": "0 of 10", "cells_of_the_glass": "0 of 6"}, "definitions": "The barrier for holes is the channel's valence edge less the insulator's, and that for electrons is the insulator's conduction edge less the channel's. By our own rule, the glass's valence edge passes over one filled level for every 20 anions, which in oxides usually puts it 0.2 to 0.7 eV under the highest, and with nitrogen can put it further. Its conduction edge passes over up to as many empty levels that are spread over fewer than ten atoms.", "run_times": ["r²SCAN and HSE06 on the channel's crystal in our DFT code (8 atoms): 8 s on 16 vCPUs (Intel Xeon).", "melt, quench and vibrations of the glass with PET-MAD, 6 runs (126 atoms): 2,785 to 2,914 s each on 4 vCPUs (AMD EPYC).", "r²SCAN relaxation of the glass in our DFT code, 6 runs (126 atoms): 351 to 1,269 s each on 16 vCPUs (AMD EPYC).", "levels of the glass in our DFT code, once with HSE06 and twice with dielectric-dependent PBE0, 6 runs (126 atoms): 346 to 601 s each on 16 vCPUs (AMD EPYC, Intel Xeon).", "melt and quench of the insulator on the channel with PET-MAD, 10 runs (297 atoms): 1,559 to 2,600 s each on 16 vCPUs (AMD EPYC).", "r²SCAN relaxation of the stack in our DFT code, 10 runs (393 atoms): 287 to 951 s each on 16 vCPUs (AMD EPYC, Intel Xeon)."]}